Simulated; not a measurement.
{"series": "Ta(N(CH3)2)5* → Ta(N(CH3)2)4* + N(CH3)2*, on the clean faces of conductors", "what_changes": "the face", "about": "These values are gathered from the members' own records, and the series may have further members that aren't given here. A pair of members is compared in the methods that have both. The methods disagree on it if two put it in opposite orders, each by more than any stated margin, and it's otherwise too close to tell if one is within that margin. Signs are counted likewise. A percentage is null where the mean size is within the margin. Agreement between methods doesn't show that they're right.", "quantities": [{"quantity": "the reaction's energy, in eV", "methods_and_checks": ["Plane-wave PAW DFT. rev-vdW-DF2 made the structures and vibrations, from starts that learned potentials proposed, and r²SCAN+rVV10, optB88-vdW and RPBE are single points on those structures. optB88-vdW is close kin to rev-vdW-DF2, so their agreement shows little, and RPBE has no dispersion, so it binds large fragments too weakly. A star marks what is adsorbed. Each fragment is alone in its cell on a clean face, where a film that grows is crowded and rough. Energies are electronic, with no zero-point energy unless they say so. Against 9 binding energies of H, O and small molecules on Ru, Rh and Ir, derived from measurements, the mean absolute error was 0.33 eV (29% of the mean size) in rev-vdW-DF2, 0.49 (43%) in r²SCAN+rVV10, 0.33 (29%) in optB88-vdW and 0.29 (25%) in RPBE. In rev-vdW-DF2, all of them were too strong. RPBE's error is mostly that of NH₃ and two alkanes, which it binds too weakly or not at all. In rev-vdW-DF2, 7 differences between them of over 0.2 eV (0.61 on average) were 25% off, and 100% had the right sign. So rev-vdW-DF2 missed our pass mark (0.2 eV and 25%, with differences under 50% off and 85% right in sign). Trends between faces are barely tested. No measured case had a halogen, a precursor or a large ligand, or was on Mo or a compound. In all 26 whole reactions that were checked against tabulated enthalpies (of metal halides, carbonyls and RuO₄), all four methods put the way from the gaseous precursor to the film too far uphill, by a mean 1.6 to 1.9 eV a molecule (47% to 57% of the mean size). Their spread doesn't show this error, and how it's shared among the steps is unknown."], "members": [{"member": "Al₃Ta(110)", "note": "Ta(N(CH3)2)5* is taken as it lands from the gas, with no full bond from its Ta to the slab. A form with one may be much lower, and may be the one in which it lands on another face.", "rev-vdW-DF2": -1.91, "r²SCAN+rVV10": -2.08, "optB88-vdW": -1.77, "RPBE": -0.67}, {"member": "TaSi₂(10-12)", "note": "Ta(N(CH3)2)5* is taken as it lands from the gas, with no full bond from its Ta to the slab. A form with one may be much lower, and may be the one in which it lands on another face.", "rev-vdW-DF2": -2.06, "r²SCAN+rVV10": -2.38, "optB88-vdW": -1.83, "RPBE": -1.02}, {"member": "ε-TaN(10-11)", "rev-vdW-DF2": -2.47, "r²SCAN+rVV10": -2.53, "optB88-vdW": -2.54, "RPBE": -2.86}]}, {"quantity": "the barrier, as the rise from the reactants to the highest of them, the top and the products, in eV"}]}